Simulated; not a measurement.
{"formula": "AgBiBr4", "space_group": "P2/m", "property": "orbital make-up of the electronic states", "method": {"name": "r²SCAN+rVV10, with Löwdin's projections of the states", "program": "our DFT code", "known_error": "In our tests on 61 crystals, our DFT code and VASP agreed within 0.05 eV on a centre and 1 point on a share nine times in ten, but another choice of orbitals often changes a share by 10 to 60% of itself, and typically moves a centre by 0.1 eV, or by 0.3 for an early metal's d and 0.7 for a metal's p."}, "notes": ["Our DFT code projects the states on free atoms' orbitals, made orthogonal by Löwdin's method, and our own script averages over energy, so counts and shares are approximate.", "A shell's centre is the mean energy of the middle 80% of its filled states, over all its element's atoms, and its marks are the means around their 10% and 90% points. Its count includes its share of the bonds, so a formally empty shell has one too.", "Energies are from the valence-band top, and states are counted down to −12 eV, or −17 for Bi 6s, Bi 6p and Br 4p. A shell may have gaps between its marks, so its centre is a mean and needn't be a level. Weight in a distant band can pull a mark far out, and the centre too.", "The shares of the highest filled and the lowest empty state are means over any states that are degenerate with them. Those within 0.3 eV can differ, since a flatter band nearby can outweigh that state.", "The rest of the states lies in shells that aren't named, such as most elements' outer s, or in no orbital, as between the atoms. Most metals' empty p shells aren't projected on, so their neighbours' counts and shares take in part of that weight.", "These states are calculated without spin–orbit coupling, which would split Bi 6p and Br 4p.", "The remaining notes are on the crystal's structure and ground state.", "r²SCAN+rVV10 puts Cu's and Ag's filled d levels too high, so such a compound's gap is typically 1 to 2 eV too narrow, and can close.", "With spin–orbit coupling a gap in r²SCAN+rVV10 is usually too narrow, so it needn't be nearer the real one than the gap without."], "values": {"filled_shells": {"Ag 4d": {"electrons_per_atom": 9.9, "centre_eV": -2.14, "lower_mark_eV": -3.3, "upper_mark_eV": -0.6}, "Bi 6s": {"electrons_per_atom": 2.0, "centre_eV": -10.39, "lower_mark_eV": -13.5, "upper_mark_eV": -3.9}, "Bi 6p": {"electrons_per_atom": 2.0, "centre_eV": null, "lower_mark_eV": null, "upper_mark_eV": -3.0}, "Br 4p": {"electrons_per_atom": 5.4, "centre_eV": -2.61, "lower_mark_eV": -4.3, "upper_mark_eV": -0.8}}, "shares_within_0.3_eV_of_the_valence_band_top_percent": {"Br 4p": 60, "Ag 4d": 38, "Bi 6p": 1, "the rest": 1}, "shares_within_0.3_eV_of_the_conduction_band_bottom_percent": {"Bi 6p": 70, "Br 4p": 19, "the rest": 10}, "shares_of_the_highest_filled_state_percent": {"Br 4p": 63, "Ag 4d": 36, "the rest": 1}, "shares_of_the_lowest_empty_state_percent": {"Bi 6p": 75, "Br 4p": 15, "the rest": 10}}, "structure": {"cell": {"a": 6.743, "b": 4.128, "c": 7.175, "beta": 111.14}, "sites": [["Ag", "1a", 0, 0, 0], ["Bi", "1f", 0, 0.5, 0.5], ["Br", "2m", 0.2732, 0, 0.7449], ["Br", "2n", 0.2419, 0.5, 0.2474]], "relaxed_in": "r²SCAN+rVV10", "starting_structure": "a calculated one from the Alexandria database"}, "ground_state": {"method": "r²SCAN+rVV10", "program": "our DFT code", "energy_above_hull_meV_per_atom": 16, "magnetic_order": "none"}, "notes_on_the_results": {"notes": ["Part of Bi 6p lies far down, among the s bands, which pull its lower mark down to −13.4 eV, and can pull its centre too, which comes out at −4.93 eV, so neither is given as a value."]}, "run_times": {"this_property": ["Our DFT code, r²SCAN+rVV10 single point with density of states (6 atoms, 96 k-points, 1,134-point k-mesh for the density of states): 17 s on 16 vCPUs (Intel Xeon)."]}}